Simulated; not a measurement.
{"formula": "Y2SiO5", "space_group": "P2_1/c", "property": "point defect", "of": {"defect": "interstitial O"}, "method": {"name": "DD-RSH-CAM supercell at one k-point, with the atoms held where r²SCAN left them after a search in PBEsol, and corrected for its size", "program": "VASP 6.6.1, with our DFT code for the band gap and the permittivities, and pydefect 0.10.1 for the correction", "known_error": "This sort of defect wasn't checked systematically, but donors' levels deeper than 0.1 eV were 0.4 eV from measured ones on average, and anion vacancies' 0.2 eV."}, "notes": ["Charges from +2 to −2 were calculated, in a supercell of 64 atoms whose images lie 9.6 Å apart. There, at one mean-value k-point, away from Γ, VASP relaxed 16 defect structures with PBEsol, and then, with r²SCAN, the best at each charge that the defect held. A relaxation stops, often at its first step in the second functional, once it is predicted to gain under 4 meV more in the first or 8 meV in the second, and that gain is counted. One that runs out of steps may have up to 50 meV left. The size correction (after Kumagai and Oba) uses a static permittivity of 12.0 to 13.8 by axis.", "Each charge's spin was chosen in PBEsol, at a k-point that splits degenerate levels, so a higher one may be the true one. Only its likeliest places were calculated, so a lower one may have been missed. Only the nearest neighbours are listed, so longer bonds may be left out.", "The remaining notes are on the crystal's structure and ground state.", "The gap in r²SCAN is typically 20 to 30% too narrow, by our tests."], "caution": "Some of these results are doubtful; see the notes after them.", "values": {"host_band_gap_eV": 8.17, "stable_charges": [2, 1, 0, -2], "transition_levels": [{"charges": "+2/+1", "above_valence_band_eV": 1.54, "below_conduction_band_eV": 6.64}, {"charges": "+1/0", "above_valence_band_eV": 2.0, "below_conduction_band_eV": 6.18}, {"charges": "0/-2", "above_valence_band_eV": 4.19, "below_conduction_band_eV": 3.99}]}, "structure": {"cell": {"a": 9.051, "b": 6.872, "c": 6.689, "beta": 106.13}, "sites": [["Y", "4e", 0.0268, 0.1253, 0.2325], ["Y", "4e", 0.3763, 0.1394, 0.0621], ["Si", "4e", 0.2995, 0.5884, 0.0277], ["O", "4e", 0.1153, 0.6352, 0.9922], ["O", "4e", 0.1139, 0.119, 0.94], ["O", "4e", 0.292, 0.0713, 0.3404], ["O", "4e", 0.3747, 0.0487, 0.728], ["O", "4e", 0.3961, 0.7188, 0.5216]], "relaxed_in": "r²SCAN", "starting_structure": "a calculated one from the Open Quantum Materials Database"}, "ground_state": {"method": "r²SCAN", "program": "our DFT code", "energy_above_hull_meV_per_atom": 12, "magnetic_order": "none"}, "notes_on_the_results": {"notes": ["VASP then ran DD-RSH-CAM on five of the defect's structures and on the perfect cell, with the atoms held. Those are the states that were stable in r²SCAN or might become so, and the hybrid hasn't tested any other charge. The valence-band top is the perfect cell's highest level, moved by r²SCAN's step from its k-point to the true top, and the gap of 8.2 eV is DD-RSH-CAM's by our DFT code. DD-RSH-CAM's share of exact exchange falls from 100% at short range to 28% at long range, which is the inverse of the crystal's electronic permittivity, and is half way between at 0.3 Å.", "As the Fermi level rises through the gap, the defect's charge goes from +2 to +1, then 0, then −2. (+2/+1) lies 1.54 eV above the valence-band top and 6.64 eV below the conduction-band bottom. (+1/0) lies 2.00 eV above the valence-band top and 6.18 eV below the conduction-band bottom. (0/−2) lies 4.19 eV above the valence-band top and 3.99 eV below the conduction-band bottom. It takes more than one electron at once (negative U), and there the charge −1 lies 0.16 eV higher.", "Counting from the valence-band top, the study from r²SCAN's energies, in HSE06's gap of 6.5 eV, has (+2/+1) at 0.46 eV; (+1/0) at 1.06 eV; (0/−2) at 2.92 eV. That puts (+2/+1) 6.06 eV, (+1/0) 5.46 eV and (0/−2) 3.60 eV below HSE06's conduction-band bottom.", "At a charge of −2, it has 1 Si at 1.70 Å and 2 Y at 2.22 to 2.41 Å, and one O atom has moved 0.9 Å away from it. At a charge of 0, it has 1 O at 1.49 Å. At a charge of +1, with one unpaired electron and 64% of the atoms' spin on one O, it has 1 O at 1.40 Å. At a charge of +2, it has 2 O at 1.46 to 1.51 Å.", "At a charge of +1, DD-RSH-CAM leaves a force of 2.5 eV/Å, net of any in the perfect cell, on an atom, so that state might gain up to some tenths of an eV by relaxing.", "In the study in r²SCAN, the last hole at a charge of +2 and +1 is bound hardly more deeply, if at all, than one that traps itself in the perfect crystal, which gains 0.96 eV with its self-interaction avoided. So it may belong or pass to the host, and those charges may not be stable. In our tests on nine oxides of Zn, Cd or main-group metals, DD-RSH-CAM's gap was always wider than the measured one, by 0.7 eV on average. So this gap may be too wide, and levels may lie nearer one edge or both than is given.", "The remaining notes are on the crystal's structure and ground state.", "The crystal lies 12 meV per atom above another structure of this formula, a measured one (COD 1542007) in space group C2/c."]}, "run_times": {"this_property": ["Our DFT code, r²SCAN DFPT permittivity and Born charges with their ground state (32 atoms, 24 k-points, further k-points of its own for the field's response): 18 s on 16 vCPUs (AMD EPYC).", "Our DFT code, RPA@r²SCAN dielectric matrix at one q-point with its ground state (32 atoms, 2 k-points, 1,667 empty bands, 150 eV screening cutoff): 61 s on 16 vCPUs (AMD EPYC).", "Our DFT code, DD-RSH-CAM single point (32 atoms, 18 k-points): 80 s on 16 vCPUs (AMD EPYC).", "Our DFT code, DD-RSH-CAM's screened stand-in single point with band energies (32 atoms, 18 k-points, bands at 2 k-points): 2.0 min on 16 vCPUs (AMD EPYC).", "Our DFT code, r²SCAN single point (32 atoms, 24 k-points): 12 s on 4 vCPUs (AMD EPYC).", "Our DFT code, HSE06 single point with band energies (32 atoms, 18 k-points, bands at 2 k-points): 91 s on 16 vCPUs (AMD EPYC).", "Our DFT code, r²SCAN single point with band energies (32 atoms, 54 k-points, bands at 4 k-points): 13 s on 16 vCPUs (AMD EPYC).", "Our DFT code, r²SCAN DFPT Γ-point phonons, permittivity and Born charges with their ground state (32 atoms, 24 k-points, further k-points of its own for the field's response): 72 s on 16 vCPUs (AMD EPYC).", "pydefect, finite-size charge corrections, 19 runs: 2 to 4 s each on 4 vCPUs, summing to 51 s.", "Its runs, timed or not, include those on the perfect crystal, and the semilocal search for the defect's structures."]}}